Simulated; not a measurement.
{"material": "amorphous P₀.₉Hf₀.₁O₂.₄₅ on GaN", "family": "amorphous insulators on GaN and silicon carbide", "design": {"channel": "GaN", "host": "P", "guest": "Hf", "share": 0.1, "nitrogen": 0}, "what": "one cell of amorphous P₀.₉Hf₀.₁O₂.₄₅", "formula": "Hf3O76P28", "method": "Quenched from the melt with the learned potential PET-MAD, which also gave the vibrations, and relaxed with its cell in r²SCAN (our DFT code). The gap with vibrations is from one snapshot, so its difference from the gap at rest is noisy. A gap is at Γ. It passes over one filled level for every 20 anions, and up to as many empty ones that are spread over fewer than ten atoms. The optical permittivity is from r²SCAN in VASP.", "check_against_measurements": {"summary": "Barriers for holes were compared with 18 photoemission values from three groups, mostly of simple oxides on GaN. A change of insulator within one group's values was 0.63 eV off, against 1.03 eV for predicting no change, but among the metal oxides alone it was hardly better than predicting no change. Barriers for electrons failed the same check (1.6 eV off, no better than no change), and oxynitrides, the interface's own dipole and the other properties are unchecked.", "properties": {"barrier for holes": {"bar": "missed, with an error in a change of 0.63 eV, where 0.5 was allowed and predicting no change gives 1.03", "least_change_taken_as_resolved": "0.65 eV"}}, "failed": {"barrier for electrons": "an error in a change of 1.63 eV, against a bar of 0.50 and 1.60 for predicting no change"}}, "known_limit": "Against 12 measured cases on GaN and SiC, ten of this method's conduction edges were within about 0.8 eV, as often high as low. MgO's was about 3 eV too low, and that of an oxide of Al and Ti 1.5 eV too high. So a change in the barrier for electrons between insulators was no better than predicting none.", "caveats": ["By our own rule, a cell is partly crystallised if its cations' strongest Bragg peak is over half a perfect crystal's. Glassy ones have 0.15 to 0.4 of it, and some lie between.", "The hybrid's gaps of these glasses can miss those of real films by about 2 eV either way. Silica's is 9.9 eV against a measured 8.9 (Afanas'ev and Stesmans, 2000), and MgO's barriers on GaN are 2.3 eV for holes and 0.1 for electrons, against a measured 1.2 and 2.8 (Supardan and colleagues, 2019)."], "quench_ps": 15.3, "partly_crystallised": false, "density_g_cm3": 2.686, "optical_permittivity_zz": 2.267, "gap_ev": {"r2scan": 5.78, "hse06": 6.937, "dielectric_dependent_pbe0": 9.777, "dielectric_dependent_pbe0_with_vibrations": 9.263}, "cations": {"Hf": {"anions_around": 6.333, "median_bond_angstrom": 2.115}, "P": {"anions_around": 4.0, "median_bond_angstrom": 1.566}}, "largest_force_left_ev_angstrom": 0.049, "structure_from_learned_potential": {"lattice_angstrom": [[11.832, 0.0, 0.0], [0.0, 11.832, 0.0], [0.0, 0.0, 11.832]], "sites_fractional": [["O", 0.9601, 0.5487, 0.3259], ["O", 0.3166, 0.5087, 0.9038], ["O", 0.7898, 0.6508, 0.9508], ["O", 0.1702, 0.0316, 0.8397], ["O", 0.137, 0.2021, 0.4765], ["O", 0.876, 0.5317, 0.5189], ["O", 0.6786, 0.138, 0.7682], ["O", 0.8472, 0.2532, 0.6976], ["P", 0.8708, 0.6333, 0.6078], ["O", 0.6097, 0.375, 0.4382], ["P", 0.501, 0.293, 0.4201], ["O", 0.5035, 0.0259, 0.7922], ["O", 0.6009, 0.8189, 0.961], ["P", 0.801, 0.1924, 0.7927], ["O", 0.2242, 0.8357, 0.7544], ["O", 0.1646, 0.2306, 0.758], ["P", 0.3245, 0.7823, 0.0673], ["O", 0.8758, 0.5686, 0.1328], ["O", 0.004, 0.819, 0.4029], ["O", 0.3385, 0.3938, 0.6963], ["P", 0.1835, 0.1052, 0.7357], ["P", 0.0777, 0.1019, 0.5122], ["P", 0.4097, 0.1922, 0.9743], ["O", 0.9139, 0.3498, 0.4063], ["O", 0.2101, 0.3102, 0.1704], ["O", 0.8192, 0.7502, 0.3241], ["P", 0.9862, 0.5615, 0.1963], ["O", 0.4427, 0.834, 0.7446], ["O", 0.1167, 0.4751, 0.7313], ["O", 0.5109, 0.6806, 0.6215], ["Hf", 0.3399, 0.9558, 0.8281], ["O", 0.3005, 0.0721, 0.6915], ["O", 0.2431, 0.514, 0.1025], ["O", 0.3415, 0.2793, 0.9129], ["O", 0.4467, 0.3172, 0.3098], ["O", 0.0891, 0.0703, 0.6426], ["P", 0.9301, 0.9169, 0.0075], ["O", 0.3403, 0.8489, 0.9596], ["O", 0.9726, 0.0231, 0.0484], ["Hf", 0.5413, 0.3469, 0.1584], ["O", 0.7858, 0.2523, 0.91], ["O", 0.7642, 0.4949, 0.3508], ["O", 0.9943, 0.633, 0.6579], ["P", 0.8719, 0.8087, 0.4178], ["P", 0.4633, 0.8105, 0.6216], ["P", 0.4933, 0.5773, 0.5437], ["Hf", 0.2227, 0.3773, 0.8273], ["O", 0.0577, 0.6705, 0.1968], ["O", 0.6646, 0.4224, 0.8436], ["O", 0.9825, 0.8015, 0.0518], ["P", 0.1652, 0.4007, 0.1016], ["O", 0.6088, 0.5814, 0.4635], ["P", 0.2237, 0.776, 0.6449], ["P", 0.6447, 0.1304, 0.3283], ["O", 0.9153, 0.045, 0.2842], ["O", 0.797, 0.8956, 0.0237], ["O", 0.7803, 0.6214, 0.6882], ["O", 0.3932, 0.5661, 0.4739], ["O", 0.6499, 0.2345, 0.2513], ["O", 0.0024, 0.582, 0.9604], ["O", 0.8963, 0.9322, 0.6668], ["O", 0.7467, 0.8994, 0.817], ["P", 0.1057, 0.5554, 0.6323], ["P", 0.0887, 0.7889, 0.1342], ["O", 0.4463, 0.4637, 0.0702], ["O", 0.6532, 0.029, 0.9487], ["O", 0.6174, 0.0203, 0.2829], ["O", 0.7563, 0.1283, 0.41], ["O", 0.1883, 0.7504, 0.0571], ["O", 0.5204, 0.4758, 0.6255], ["P", 0.8866, 0.4682, 0.4046], ["O", 0.5236, 0.2757, 0.7014], ["O", 0.4413, 0.2257, 0.094], ["O", 0.5792, 0.493, 0.2623], ["O", 0.5544, 0.1739, 0.4291], ["O", 0.8611, 0.7452, 0.5354], ["O", 0.4218, 0.3177, 0.5193], ["O", 0.3334, 0.7886, 0.5743], ["O", 0.379, 0.6599, 0.0382], ["P", 0.8655, 0.0524, 0.3954], ["O", 0.3672, 0.0737, 0.9619], ["O", 0.8274, 0.9308, 0.4464], ["P", 0.8673, 0.9511, 0.7835], ["O", 0.528, 0.8814, 0.5457], ["P", 0.4517, 0.3599, 0.6498], ["O", 0.1079, 0.5176, 0.5156], ["O", 0.1023, 0.8851, 0.2072], ["O", 0.9437, 0.0986, 0.4951], ["O", 0.3601, 0.8216, 0.177], ["O", 0.6713, 0.3587, 0.0513], ["P", 0.6919, 0.8969, 0.9414], ["P", 0.126, 0.8585, 0.4392], ["P", 0.5874, 0.0948, 0.8522], ["P", 0.3499, 0.5336, 0.0238], ["O", 0.8457, 0.4405, 0.9665], ["P", 0.6363, 0.4891, 0.3737], ["O", 0.2029, 0.6477, 0.6614], ["O", 0.5364, 0.1964, 0.9162], ["O", 0.8671, 0.0791, 0.8276], ["O", 0.124, 0.8228, 0.5716], ["O", 0.2183, 0.8069, 0.3795], ["O", 0.1346, 0.3798, 0.9783], ["P", 0.7311, 0.3789, 0.9368], ["O", 0.0547, 0.4563, 0.1644], ["P", 0.8802, 0.5729, 0.9808], ["O", 0.9468, 0.8948, 0.874], ["O", 0.12, 0.9908, 0.4465]]}, "structure_after_r2scan": {"lattice_angstrom": [[11.96, 0.064, 0.075], [0.064, 11.52, 0.778], [0.075, 0.778, 11.806]], "sites_fractional": [["O", 0.9478, 0.4305, 0.3205], ["O", 0.3018, 0.5178, 0.9064], ["O", 0.808, 0.6312, 0.9509], ["O", 0.182, 0.0288, 0.8539], ["O", 0.0819, 0.2866, 0.5182], ["O", 0.912, 0.5842, 0.4386], ["O", 0.701, 0.1259, 0.7689], ["O", 0.8823, 0.2434, 0.7198], ["P", 0.8798, 0.6555, 0.5435], ["O", 0.5945, 0.3858, 0.4234], ["P", 0.487, 0.3038, 0.4151], ["O", 0.5232, 0.0092, 0.7871], ["O", 0.6054, 0.7838, 0.9774], ["P", 0.8198, 0.1736, 0.8081], ["O", 0.2235, 0.8737, 0.728], ["O", 0.1652, 0.2436, 0.7686], ["P", 0.3043, 0.765, 0.0685], ["O", 0.884, 0.5028, 0.1275], ["O", 0.0261, 0.9365, 0.3661], ["O", 0.3409, 0.4095, 0.6878], ["P", 0.1888, 0.1186, 0.7498], ["P", 0.059, 0.1631, 0.5404], ["P", 0.4282, 0.1767, 0.9648], ["O", 0.8381, 0.3734, 0.5057], ["O", 0.2269, 0.2366, 0.1664], ["O", 0.8584, 0.8236, 0.3005], ["P", 0.9884, 0.4722, 0.1963], ["O", 0.4365, 0.8274, 0.719], ["O", 0.1188, 0.4911, 0.7363], ["O", 0.505, 0.713, 0.5582], ["Hf", 0.3512, 0.9507, 0.8169], ["O", 0.3057, 0.0991, 0.6993], ["O", 0.2412, 0.4585, 0.1106], ["O", 0.3599, 0.2758, 0.9048], ["O", 0.4392, 0.3234, 0.2987], ["O", 0.0941, 0.0942, 0.6593], ["P", 0.9228, 0.8721, 0.0587], ["O", 0.3176, 0.8233, 0.9465], ["O", 0.9621, 0.9741, 0.1036], ["Hf", 0.5471, 0.3307, 0.1475], ["O", 0.7895, 0.2253, 0.921], ["O", 0.7564, 0.5089, 0.3377], ["O", 0.9585, 0.6004, 0.6416], ["P", 0.9118, 0.8719, 0.3924], ["P", 0.4329, 0.8254, 0.5911], ["P", 0.4793, 0.6061, 0.4948], ["Hf", 0.2314, 0.3833, 0.8251], ["O", 0.0681, 0.5749, 0.2014], ["O", 0.6862, 0.4094, 0.8238], ["O", 0.9684, 0.7484, 0.1143], ["P", 0.1749, 0.3375, 0.1018], ["O", 0.5874, 0.6029, 0.4062], ["P", 0.201, 0.8087, 0.6318], ["P", 0.6345, 0.1296, 0.3678], ["O", 0.9063, 0.1571, 0.3165], ["O", 0.7901, 0.8549, 0.0571], ["O", 0.7618, 0.657, 0.5705], ["O", 0.3764, 0.5977, 0.434], ["O", 0.6424, 0.2281, 0.267], ["O", 0.0168, 0.557, 0.9622], ["O", 0.9347, 0.9088, 0.7109], ["O", 0.7677, 0.8705, 0.8444], ["P", 0.0932, 0.5796, 0.6339], ["P", 0.084, 0.7144, 0.1771], ["O", 0.4435, 0.4453, 0.0559], ["O", 0.6583, 0.9994, 0.9537], ["O", 0.6234, 0.0106, 0.3457], ["O", 0.7373, 0.1492, 0.4527], ["O", 0.1704, 0.7313, 0.0762], ["O", 0.509, 0.4998, 0.589], ["P", 0.8623, 0.4651, 0.4145], ["O", 0.5266, 0.2899, 0.6826], ["O", 0.4664, 0.2013, 0.0822], ["O", 0.588, 0.4926, 0.2249], ["O", 0.5353, 0.1788, 0.4482], ["O", 0.9372, 0.7772, 0.5006], ["O", 0.4064, 0.3372, 0.5079], ["O", 0.3078, 0.7693, 0.5722], ["O", 0.3562, 0.6353, 0.0652], ["P", 0.8595, 0.1071, 0.4255], ["O", 0.3859, 0.0567, 0.954], ["O", 0.8423, 0.9682, 0.447], ["P", 0.8903, 0.9234, 0.822], ["O", 0.4535, 0.931, 0.5136], ["P", 0.4483, 0.3773, 0.6314], ["O", 0.1332, 0.569, 0.5197], ["O", 0.107, 0.7593, 0.2819], ["O", 0.931, 0.1241, 0.534], ["O", 0.3452, 0.8158, 0.1646], ["O", 0.6784, 0.3464, 0.0406], ["P", 0.6977, 0.8632, 0.9611], ["P", 0.1422, 0.9645, 0.4187], ["P", 0.6017, 0.0764, 0.8479], ["P", 0.3374, 0.514, 0.0282], ["O", 0.8611, 0.4155, 0.9489], ["P", 0.6268, 0.5005, 0.3418], ["O", 0.1304, 0.7016, 0.6773], ["O", 0.5511, 0.1814, 0.8991], ["O", 0.8782, 0.0521, 0.857], ["O", 0.1294, 0.8833, 0.5395], ["O", 0.242, 0.9525, 0.3529], ["O", 0.1464, 0.3411, 0.9774], ["P", 0.7439, 0.3609, 0.9264], ["O", 0.0569, 0.3692, 0.1644], ["P", 0.8955, 0.5433, 0.9783], ["O", 0.9574, 0.8634, 0.928], ["O", 0.1223, 0.0915, 0.4521]]}, "run_times": ["r²SCAN and HSE06 on the channel's crystal in our DFT code (4 atoms): 11 s on 16 vCPUs (Intel Xeon).", "melt, quench and vibrations of the glass with PET-MAD, 6 runs (107 atoms): 2,508 to 2,619 s each on 4 vCPUs (AMD EPYC).", "r²SCAN relaxation of the glass in our DFT code, 6 runs (107 atoms): 429 to 899 s each on 16 vCPUs (AMD EPYC, Intel Xeon).", "levels of the glass in our DFT code, once with HSE06 and twice with dielectric-dependent PBE0, 6 runs (107 atoms): 278 to 500 s each on 16 vCPUs (AMD EPYC, Intel Xeon).", "melt and quench of the insulator on the channel with PET-MAD, 10 runs (291 atoms): 682 to 1,903 s each on 16 vCPUs (AMD EPYC, Intel Xeon).", "r²SCAN relaxation of the stack in our DFT code, 10 runs (381 atoms): 729 to 1,370 s each on 16 vCPUs (AMD EPYC, Intel Xeon)."]}